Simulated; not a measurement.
{"material": "amorphous SiO₂/largely crystalline HfO₂ with an oxide layer of 75% Sn and 25% Al", "family": "dipole layers between amorphous silica and largely crystalline hafnia", "design": {"dopant": "Sn", "codopant": "Al", "share": 25}, "added_cations_1e14_per_cm2": {"Al": 1.81, "Sn": 5.44}, "method": "Learned potentials made this structure. NEP89 quenched the two films, and PET-MAD relaxed them, and then, with every mass set to 25 u, melted the middle of the stack at 5000 K, held it at 3200 K for 4.5 ps, cooled it to 1400 K in 9 ps and then to 100 K, and relaxed it. r²SCAN at 500 eV (PAW, Γ point, dipole correction) then relaxed it for up to 12 steps, towards 0.12 eV/Å. Atoms tagged 0 stayed where the potentials put them, and those tagged 2 moved as one body. The undoped stacks' and crystalline oxides' values were calculated beforehand in the DFT code, with the same PAW files. A threshold shift is the vacuum step of a blank, which is the same stack with a layer of HfO₂, less this stack's.", "check_against_measurements": "This method missed its check: for six elements, differences between mean shifts were 0.32 V off, where 0.25 was allowed and predicting no change gives 0.44. That supports a large change's direction, and not its size. The other quantities are unchecked. Measured with Al alone, in other stacks: +40 mV for each 10¹⁴/cm² (Suarez-Segovia et al., IEEE Electron Device Letters), and +0.12 V for 0.56 nm of its oxide (Zheng et al., IEEE Transactions on Electron Devices, 2022). No measured shift was compared for Sn.", "limits": "There is no silicon channel, gate metal or fixed charge, and the layer was put at the interface by hand. The potentials have no explicit long-range electrostatics. PET-MAD's energies favour large dipoles more than r²SCAN's do, so it probably exaggerates differences between layers. The slab's free faces can set its gap. The melt's height is fixed by an assumed volume for each oxide, which the added thickness mostly repeats.", "note": "This is one small glass. Its step scatters from glass to glass by 0.6 to 1.2 V, depending on the layer, so only the mean of many is a prediction. A state's shares are as the DFT code divides it among the atoms, and another division would give other shares.", "zero_of_the_shifts": "The blank only adds HfO₂ to HfO₂, which should shift nothing, yet its vacuum step lies 0.26 ± 0.05 V from that of the stack with no layer, for an unknown cause. So the zero of these shifts is unsure by about that much, and those from the blank were mostly more negative than the measured ones.", "threshold_shift_of_all_cells_V": {"mean": 0.015, "standard_error": 0.067, "cells": 117, "mean_from_the_stack_with_no_layer": 0.282}, "r2SCAN": {"vacuum_step_hafnia_less_silica_eV": -0.049, "slab_gap_eV": 2.118, "highest_filled_state_shares": {"O": 0.96, "Si": 0.0, "Hf": 0.04, "Al": 0.0, "Sn": 0.0}, "lowest_empty_state_shares": {"O": 0.58, "Si": 0.03, "Hf": 0.05, "Al": 0.02, "Sn": 0.33}, "threshold_shift_V": -0.835, "largest_force_left_eV_per_angstrom": 1.332, "dopants": {"Al": {"effective_coordination_number": 3.92, "oxygen_bond_angstrom": 1.794, "share_of_its_oxygens_on_Si": 0.0, "share_of_its_oxygens_on_Hf": 0.71}, "Sn": {"effective_coordination_number": 4.92, "oxygen_bond_angstrom": 2.038, "share_of_its_oxygens_on_Si": 0.19, "share_of_its_oxygens_on_Hf": 0.81}}, "Si_O_Si_bridges": 46, "oxygens_on_one_Si": 5, "O_O_bonds": 0}, "structure_from_the_learned_potentials": {"cell_angstrom": [10.5, 10.5, 29.0], "elements": "O Si O O O O Si O O O Si O O Si O O Si Si Si O O Si O O O Si Si O Si O O O Si O O Si Si O O Si O Si O Si O O O O Si Si O O Si O O Si O O Si O O O O O O O Si O O O Si O O O Hf O O O O O Hf O O Hf O O Hf O O O Hf O O O Hf O O O Hf O Hf O O O O O O O O O O O Hf O O Hf Hf Hf O O Hf O O Hf Hf Hf Hf Hf Hf Hf O O O Hf Hf Hf O O O O O O Hf O Al O O O Sn O O Sn Sn Sn O Al O O O O O O O Sn O O Sn", "tags": "01001000101100110111010010110011010010011000100000010010000101110110111111221222111211221221211221211122211212222211212222212122211111112111121211111111111111111111111", "positions_angstrom": [[7.891, 5.193, 6.402], [9.38, 1.51, 10.454], [6.822, 0.282, 8.131], [1.609, 0.13, 8.082], [1.798, 1.465, 10.401], [0.536, 1.276, 5.96], [8.693, 3.921, 7.066], [8.406, 7.182, 8.103], [3.327, 9.242, 11.919], [0.491, 7.145, 7.995], [8.406, 4.98, 10.075], [7.885, 1.858, 9.951], [2.058, 3.404, 5.452], [9.74, 7.282, 9.041], [9.553, 6.155, 10.178], [7.01, 8.795, 9.987], [4.563, 2.6, 8.34], [2.214, 8.095, 11.575], [3.465, 4.076, 10.622], [9.762, 4.656, 17.353], [5.439, 8.671, 7.835], [9.803, 9.118, 11.336], [3.94, 5.146, 5.313], [1.858, 6.798, 5.722], [2.726, 5.168, 9.71], [4.308, 0.776, 6.011], [5.721, 5.938, 10.678], [0.738, 8.702, 11.952], [6.03, 9.64, 8.985], [7.02, 7.79, 5.929], [2.464, 6.694, 12.374], [4.508, 1.144, 12.367], [7.302, 1.797, 8.397], [9.847, 8.71, 9.773], [4.41, 7.724, 5.567], [0.564, 7.515, 6.399], [6.996, 8.385, 11.558], [9.622, 7.086, 5.771], [4.414, 2.258, 5.263], [1.308, 2.319, 11.718], [9.472, 0.205, 11.407], [1.221, 1.483, 8.884], [6.127, 2.892, 8.438], [3.434, 6.524, 6.049], [4.793, 4.739, 11.294], [3.928, 3.719, 7.386], [5.436, 10.142, 5.654], [4.317, 1.161, 7.603], [8.194, 6.815, 6.522], [3.628, 3.622, 5.797], [8.135, 2.38, 7.113], [6.466, 6.85, 11.813], [0.884, 2.815, 6.381], [3.536, 6.479, 7.659], [10.116, 1.346, 9.036], [1.424, 10.497, 6.46], [8.848, 4.271, 8.626], [2.868, 0.084, 5.724], [5.616, 8.594, 6.218], [10.213, 2.63, 11.322], [0.703, 9.109, 6.141], [6.874, 5.412, 9.7], [8.386, 3.165, 14.735], [4.958, 10.29, 10.059], [10.112, 3.799, 6.292], [3.918, 2.771, 9.796], [3.255, 6.631, 9.236], [1.507, 2.741, 7.897], [4.715, 6.916, 9.899], [8.524, 8.434, 12.099], [4.639, 10.176, 11.675], [2.312, 7.748, 9.962], [2.328, 9.172, 15.449], [6.796, 5.961, 20.025], [10.203, 0.646, 22.208], [8.455, 10.03, 21.921], [10.415, 8.636, 19.726], [6.703, 9.708, 23.733], [8.454, 7.306, 21.729], [8.45, 2.057, 21.721], [9.378, 10.09, 16.734], [7.392, 3.309, 18.65], [0.362, 4.121, 13.427], [4.952, 8.561, 23.31], [8.97, 1.73, 17.324], [0.733, 10.275, 17.386], [1.451, 8.562, 23.314], [1.451, 4.784, 21.923], [5.838, 4.207, 16.563], [4.952, 10.031, 21.918], [8.452, 3.308, 23.307], [4.194, 9.816, 17.375], [8.453, 4.782, 21.921], [4.508, 6.907, 17.672], [8.459, 8.224, 19.593], [3.203, 2.015, 23.677], [3.207, 7.267, 23.686], [1.273, 6.894, 17.624], [6.702, 5.895, 22.212], [5.956, 1.113, 17.579], [10.106, 6.479, 16.286], [2.468, 8.715, 18.942], [4.95, 4.783, 21.922], [6.699, 7.267, 23.681], [6.701, 2.016, 23.675], [1.71, 1.871, 18.466], [10.165, 5.934, 20.104], [4.948, 7.308, 21.726], [3.195, 6.21, 20.085], [4.95, 2.057, 21.721], [10.198, 2.014, 23.68], [1.452, 10.032, 21.92], [3.202, 0.646, 22.206], [1.449, 7.31, 21.731], [1.357, 6.306, 15.272], [5.11, 10.428, 19.154], [8.454, 8.56, 23.312], [10.247, 2.47, 14.32], [3.201, 9.708, 23.734], [1.448, 2.059, 21.724], [4.951, 3.308, 23.307], [10.204, 9.707, 23.737], [10.199, 7.265, 23.689], [7.021, 2.652, 16.705], [10.202, 5.898, 22.215], [1.322, 7.138, 19.61], [1.45, 3.31, 23.309], [6.704, 0.645, 22.206], [3.201, 5.898, 22.214], [7.87, 4.84, 13.623], [8.593, 6.834, 18.2], [3.627, 1.173, 15.307], [6.688, 0.801, 20.122], [8.426, 1.601, 19.501], [1.446, 0.049, 19.354], [8.569, 4.97, 19.169], [6.701, 4.456, 23.735], [4.17, 7.098, 15.164], [8.259, 4.506, 11.643], [10.172, 0.727, 20.094], [10.209, 0.494, 15.022], [10.201, 4.455, 23.737], [2.958, 8.033, 16.97], [3.2, 4.456, 23.737], [5.75, 7.881, 14.932], [0.983, 2.572, 15.894], [5.932, 9.351, 12.335], [9.407, 8.311, 16.07], [5.038, 6.916, 19.565], [3.36, 0.429, 20.035], [2.389, 3.589, 11.758], [4.661, 2.347, 13.941], [4.972, 5.235, 15.163], [0.216, 2.922, 17.801], [3.404, 4.156, 14.37], [5.146, 0.264, 16.128], [6.098, 8.661, 19.506], [6.568, 6.385, 14.521], [9.136, 5.832, 14.68], [1.283, 1.591, 13.142], [6.07, 9.434, 15.42], [5.901, 3.979, 13.742], [6.059, 1.602, 15.162], [1.843, 5.35, 13.683], [9.739, 3.275, 19.542], [8.384, 9.939, 18.505], [1.733, 0.508, 15.654]]}, "structure_after_r2SCAN": {"cell_angstrom": [10.5, 10.5, 29.0], "elements": "O Si O O O O Si O O O Si O O Si O O Si Si Si O O Si O O O Si Si O Si O O O Si O O Si Si O O Si O Si O Si O O O O Si Si O O Si O O Si O O Si O O O O O O O Si O O O Si O O O Hf O O O O O Hf O O Hf O O Hf O O O Hf O O O Hf O O O Hf O Hf O O O O O O O O O O O Hf O O Hf Hf Hf O O Hf O O Hf Hf Hf Hf Hf Hf Hf O O O Hf Hf Hf O O O O O O Hf O Al O O O Sn O O Sn Sn Sn O Al O O O O O O O Sn O O Sn", "tags": "01001000101100110111010010110011010010011000100000010010000101110110111111221222111211221221211221211122211212222211212222212122211111112111121211111111111111111111111", "positions_angstrom": [[7.891, 5.193, 6.402], [9.337, 1.388, 10.475], [6.822, 0.282, 8.131], [1.609, 0.13, 8.082], [1.725, 1.759, 10.395], [0.536, 1.276, 5.96], [8.693, 3.921, 7.066], [8.406, 7.182, 8.103], [3.304, 9.227, 11.828], [0.491, 7.145, 7.995], [8.38, 5.018, 10.008], [7.874, 1.814, 9.944], [2.058, 3.404, 5.452], [9.74, 7.282, 9.041], [9.572, 6.14, 10.169], [7.021, 8.79, 9.968], [4.563, 2.6, 8.34], [2.221, 8.052, 11.52], [3.616, 4.064, 10.576], [9.675, 4.289, 16.799], [5.439, 8.671, 7.835], [9.795, 9.02, 11.361], [3.94, 5.146, 5.313], [1.858, 6.798, 5.722], [2.787, 5.14, 9.717], [4.308, 0.776, 6.011], [5.759, 6.026, 10.591], [0.734, 8.605, 11.948], [6.03, 9.64, 8.985], [7.02, 7.79, 5.929], [2.548, 6.593, 12.154], [4.483, 1.168, 12.194], [7.302, 1.797, 8.397], [9.846, 8.691, 9.776], [4.41, 7.724, 5.567], [0.564, 7.515, 6.399], [6.988, 8.407, 11.542], [9.622, 7.086, 5.771], [4.414, 2.258, 5.263], [1.337, 2.494, 11.85], [9.352, 0.066, 11.382], [1.221, 1.483, 8.884], [6.127, 2.892, 8.438], [3.434, 6.524, 6.049], [4.972, 4.728, 11.133], [3.928, 3.719, 7.386], [5.436, 10.142, 5.654], [4.317, 1.161, 7.603], [8.194, 6.815, 6.522], [3.628, 3.622, 5.797], [8.135, 2.38, 7.113], [6.454, 6.863, 11.817], [0.884, 2.815, 6.381], [3.536, 6.479, 7.659], [10.117, 1.31, 9.075], [1.424, 10.497, 6.46], [8.848, 4.271, 8.626], [2.868, 0.084, 5.724], [5.616, 8.594, 6.218], [10.076, 2.388, 11.538], [0.703, 9.109, 6.141], [6.92, 5.611, 9.573], [8.172, 3.022, 14.376], [4.924, 10.269, 9.993], [10.112, 3.799, 6.292], [3.952, 2.716, 9.788], [3.242, 6.633, 9.233], [1.507, 2.741, 7.897], [4.688, 6.99, 9.896], [8.506, 8.335, 12.103], [4.601, 10.182, 11.605], [2.267, 7.758, 9.884], [2.104, 9.018, 14.765], [6.774, 5.517, 19.35], [10.224, 0.208, 21.534], [8.477, 9.592, 21.248], [10.431, 8.281, 19.103], [6.725, 9.27, 23.059], [8.476, 6.869, 21.056], [8.472, 1.619, 21.048], [9.179, 9.826, 15.992], [7.381, 2.897, 18.258], [0.657, 3.73, 12.938], [4.974, 8.123, 22.637], [8.87, 1.428, 16.747], [0.56, 10.103, 16.628], [1.473, 8.124, 22.64], [1.473, 4.346, 21.25], [5.886, 3.985, 16.36], [4.974, 9.593, 21.245], [8.473, 2.87, 22.634], [4.232, 9.359, 16.63], [8.474, 4.344, 21.248], [4.397, 6.305, 16.912], [8.505, 7.896, 18.965], [3.225, 1.577, 23.004], [3.228, 6.829, 23.012], [1.186, 6.523, 17.026], [6.724, 5.458, 21.539], [5.831, 0.836, 17.1], [10.033, 6.194, 15.858], [2.408, 8.388, 18.118], [4.972, 4.345, 21.249], [6.721, 6.83, 23.007], [6.723, 1.578, 23.002], [1.74, 1.557, 17.811], [10.23, 5.559, 19.441], [4.97, 6.87, 21.052], [3.209, 5.847, 19.385], [4.972, 1.619, 21.048], [10.22, 1.576, 23.007], [1.473, 9.594, 21.247], [3.223, 0.208, 21.533], [1.47, 6.872, 21.058], [1.391, 6.234, 14.805], [5.086, 9.989, 18.51], [8.475, 8.122, 22.638], [9.894, 2.245, 13.821], [3.222, 9.27, 23.06], [1.47, 1.621, 21.05], [4.972, 2.87, 22.634], [10.226, 9.269, 23.063], [10.221, 6.827, 23.016], [6.973, 2.387, 16.295], [10.223, 5.46, 21.542], [1.355, 6.82, 18.972], [1.472, 2.872, 22.636], [6.726, 0.207, 21.532], [3.222, 5.46, 21.541], [7.66, 4.798, 13.426], [8.618, 6.478, 17.592], [3.565, 0.988, 14.933], [6.708, 0.263, 19.478], [8.418, 1.183, 18.922], [1.434, -0.25, 18.594], [8.594, 4.585, 18.629], [6.723, 4.018, 23.062], [4.218, 7.149, 14.582], [8.148, 4.423, 11.495], [10.193, 0.331, 19.422], [9.882, 0.318, 14.286], [10.223, 4.017, 23.064], [2.797, 7.765, 16.123], [3.222, 4.018, 23.064], [5.859, 7.824, 14.674], [0.76, 2.31, 15.318], [5.902, 9.365, 12.264], [9.371, 7.995, 15.474], [5.042, 6.432, 18.853], [3.341, 0.002, 19.352], [2.744, 3.567, 11.856], [4.541, 2.392, 13.776], [4.916, 5.269, 15.284], [0.184, 2.57, 17.25], [3.354, 4.101, 14.487], [5.153, 0.052, 15.599], [6.022, 8.172, 18.721], [6.69, 6.283, 14.646], [9.333, 5.428, 14.144], [1.468, 1.343, 12.996], [6.449, 9.355, 15.082], [5.694, 4.049, 13.598], [6.006, 1.447, 14.716], [1.98, 5.138, 13.367], [9.758, 2.897, 18.986], [8.38, 9.554, 17.852], [1.616, 0.395, 14.871]]}, "run_times": ["melt and quench of 2 cells with the learned potential PET-MAD, 64 runs (167 atoms): 3,048 to 6,376 s each on 4 vCPUs (AMD EPYC, Intel Xeon).", "r²SCAN relaxation, 128 runs (167 atoms): 121 to 1,069 s each on 16 vCPUs (AMD EPYC, Intel Xeon).", "HSE06 single point, 2 runs (167 atoms): 649 to 962 s each on 16 vCPUs (Intel Xeon)."]}